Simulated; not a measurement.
{"material": "amorphous Sc₀.₈Mg₀.₂O₁.₄ on 4H-SiC", "family": "amorphous insulators on GaN and silicon carbide", "design": {"channel": "4H-SiC", "host": "Sc", "guest": "Mg", "share": 0.2, "nitrogen": 0}, "what": "one periodic stack of amorphous Sc₀.₈Mg₀.₂O₁.₄ and 4H-SiC(0001), with two interfaces", "formula": "Mg9Sc36C120H24O75Si120", "method": "Quenched from the melt with the learned potential PET-MAD, and partly relaxed in r²SCAN with the channel's inner planes held. The barriers use this stack's line-up, HSE06 edges for the channel, and dielectric-dependent PBE0 edges for the vibrating glass. The channel is two mirrored halves, whose backs are capped with hydrogen and face each other across a gap.", "check_against_measurements": {"summary": "Barriers for holes were compared with 18 photoemission values from three groups, mostly of simple oxides on GaN. A change of insulator within one group's values was 0.63 eV off, against 1.03 eV for predicting no change, but among the metal oxides alone it was hardly better than predicting no change. Barriers for electrons failed the same check (1.6 eV off, no better than no change), and oxynitrides, the interface's own dipole and the other properties are unchecked.", "properties": {"barrier for holes": {"bar": "missed, with an error in a change of 0.63 eV, where 0.5 was allowed and predicting no change gives 1.03", "least_change_taken_as_resolved": "0.65 eV"}}, "failed": {"barrier for electrons": "an error in a change of 1.63 eV, against a bar of 0.50 and 1.60 for predicting no change"}}, "known_limit": "Against 12 measured cases on GaN and SiC, ten of this method's conduction edges were within about 0.8 eV, as often high as low. MgO's was about 3 eV too low, and that of an oxide of Al and Ti 1.5 eV too high. So a change in the barrier for electrons between insulators was no better than predicting none.", "caveats": ["By our own rule, a cell is partly crystallised if its cations' strongest Bragg peak is over half a perfect crystal's. Glassy ones have 0.15 to 0.4 of it, and some lie between.", "The hybrid's gaps of these glasses can miss those of real films by about 2 eV either way. Silica's is 9.9 eV against a measured 8.9 (Afanas'ev and Stesmans, 2000), and MgO's barriers on GaN are 2.3 eV for holes and 0.1 for electrons, against a measured 1.2 and 2.8 (Supardan and colleagues, 2019)."], "quench_ps": 13.8, "partly_crystallised": false, "strongest_bragg_peak_of_the_cations": 0.465, "barriers_ev": {"electrons": 0.654, "holes": 2.174}, "r2scan_gap_at_one_k_point_ev": 2.681, "largest_force_left_ev_angstrom": 0.088, "structure_from_learned_potential": {"lattice_angstrom": [[9.228, 5.328, 0.0], [-9.228, 5.328, 0.0], [0.0, 0.0, 45.8]], "sites_fractional": [["Si", 0.001, 0.4991, 0.5984], ["Si", 0.1664, 0.8308, 0.5988], ["Si", 0.9987, 0.9973, 0.5986], ["Si", 0.1664, 0.3319, 0.5986], ["Si", 0.3333, 0.6663, 0.5992], ["Si", 0.3326, 0.1641, 0.5979], ["Si", 0.4981, 0.4965, 0.5989], ["Si", 0.6663, 0.8319, 0.5982], ["Si", 0.5001, 0.9977, 0.5984], ["Si", 0.667, 0.3324, 0.5983], ["Si", 0.8306, 0.6639, 0.599], ["Si", 0.8338, 0.1651, 0.5986], ["C", 0.1665, 0.665, 0.5847], ["C", 0.3336, 0.9983, 0.5847], ["C", 0.1656, 0.1647, 0.585], ["C", 0.3327, 0.4983, 0.5851], ["C", 0.5001, 0.8319, 0.5849], ["C", 0.5001, 0.3312, 0.5847], ["C", 0.6647, 0.6643, 0.585], ["C", 0.8334, 0.9991, 0.5848], ["C", 0.6677, 0.1661, 0.585], ["C", 0.8335, 0.4991, 0.5852], ["C", 0.998, 0.8307, 0.5852], ["C", 0.9998, 0.3315, 0.5849], ["Si", 0.1666, 0.6663, 0.5436], ["Si", 0.3334, 0.9997, 0.5435], ["Si", 0.1664, 0.1663, 0.5435], ["Si", 0.3332, 0.4997, 0.5437], ["Si", 0.4997, 0.8329, 0.5435], ["Si", 0.5001, 0.3329, 0.5434], ["Si", 0.6662, 0.6663, 0.5436], ["Si", 0.8334, 0.0, 0.5434], ["Si", 0.6668, 0.1666, 0.5435], ["Si", 0.8334, 0.5001, 0.5436], ["Si", 0.9995, 0.8328, 0.5437], ["Si", 1.0, 0.333, 0.5435], ["C", 0.1667, 0.5, 0.5297], ["C", 0.3333, 0.8333, 0.5297], ["C", 0.1667, 1.0, 0.5297], ["C", 0.3333, 0.3333, 0.5297], ["C", 0.5, 0.6667, 0.5297], ["C", 0.5, 0.1667, 0.5297], ["C", 0.6667, 0.5, 0.5297], ["C", 0.8333, 0.8333, 0.5297], ["C", 0.6667, 1.0, 0.5297], ["C", 0.8333, 0.3333, 0.5297], ["C", 0.0, 0.6667, 0.5297], ["C", 0.0, 0.1667, 0.5297], ["Si", 0.1667, 0.5, 0.4884], ["Si", 0.3333, 0.8333, 0.4884], ["Si", 0.1667, 1.0, 0.4884], ["Si", 0.3333, 0.3333, 0.4884], ["Si", 0.5, 0.6667, 0.4884], ["Si", 0.5, 0.1667, 0.4884], ["Si", 0.6667, 0.5, 0.4884], ["Si", 0.8333, 0.8333, 0.4884], ["Si", 0.6667, 1.0, 0.4884], ["Si", 0.8333, 0.3333, 0.4884], ["Si", 0.0, 0.6667, 0.4884], ["Si", 0.0, 0.1667, 0.4884], ["C", 0.1667, 0.6667, 0.4746], ["C", 0.3333, 0.0, 0.4746], ["C", 0.1667, 0.1667, 0.4746], ["C", 0.3333, 0.5, 0.4746], ["C", 0.5, 0.8333, 0.4746], ["C", 0.5, 0.3333, 0.4746], ["C", 0.6667, 0.6667, 0.4746], ["C", 0.8333, 0.0, 0.4746], ["C", 0.6667, 0.1667, 0.4746], ["C", 0.8333, 0.5, 0.4746], ["C", 0.0, 0.8333, 0.4746], ["C", 0.0, 0.3333, 0.4746], ["Si", 0.1667, 0.6667, 0.4334], ["Si", 0.3333, 0.0, 0.4334], ["Si", 0.1667, 0.1667, 0.4334], ["Si", 0.3333, 0.5, 0.4334], ["Si", 0.5, 0.8333, 0.4334], ["Si", 0.5, 0.3333, 0.4334], ["Si", 0.6667, 0.6667, 0.4334], ["Si", 0.8333, 0.0, 0.4334], ["Si", 0.6667, 0.1667, 0.4334], ["Si", 0.8333, 0.5, 0.4334], ["Si", 0.0, 0.8333, 0.4334], ["Si", 0.0, 0.3333, 0.4334], ["C", 1.0, 0.5, 0.4198], ["C", 0.1667, 0.8333, 0.4198], ["C", 0.0, 0.0, 0.4198], ["C", 0.1667, 0.3333, 0.4198], ["C", 0.3333, 0.6667, 0.4198], ["C", 0.3333, 0.1667, 0.4198], ["C", 0.5, 0.5, 0.4198], ["C", 0.6667, 0.8333, 0.4198], ["C", 0.5, 1.0, 0.4198], ["C", 0.6667, 0.3333, 0.4198], ["C", 0.8333, 0.6667, 0.4198], ["C", 0.8333, 0.1667, 0.4198], ["Si", 1.0, 0.5, 0.3784], ["Si", 0.1667, 0.8333, 0.3784], ["Si", 0.0, 0.0, 0.3784], ["Si", 0.1667, 0.3333, 0.3784], ["Si", 0.3333, 0.6667, 0.3784], ["Si", 0.3333, 0.1667, 0.3784], ["Si", 0.5, 0.5, 0.3784], ["Si", 0.6667, 0.8333, 0.3784], ["Si", 0.5, 1.0, 0.3784], ["Si", 0.6667, 0.3333, 0.3784], ["Si", 0.8333, 0.6667, 0.3784], ["Si", 0.8333, 0.1667, 0.3784], ["C", 0.1667, 0.6667, 0.3647], ["C", 0.3333, 0.0, 0.3647], ["C", 0.1667, 0.1667, 0.3647], ["C", 0.3333, 0.5, 0.3647], ["C", 0.5, 0.8333, 0.3647], ["C", 0.5, 0.3333, 0.3647], ["C", 0.6667, 0.6667, 0.3647], ["C", 0.8333, 0.0, 0.3647], ["C", 0.6667, 0.1667, 0.3647], ["C", 0.8333, 0.5, 0.3647], ["C", 0.0, 0.8333, 0.3647], ["C", 0.0, 0.3333, 0.3647], ["H", 0.1667, 0.6667, 0.3413], ["H", 0.3333, 0.0, 0.3413], ["H", 0.1667, 0.1667, 0.3413], ["H", 0.3333, 0.5, 0.3413], ["H", 0.5, 0.8333, 0.3413], ["H", 0.5, 0.3333, 0.3413], ["H", 0.6667, 0.6667, 0.3413], ["H", 0.8333, 0.0, 0.3413], ["H", 0.6667, 0.1667, 0.3413], ["H", 0.8333, 0.5, 0.3413], ["H", 0.0, 0.8333, 0.3413], ["H", 0.0, 0.3333, 0.3413], ["Si", 0.9999, 0.5023, 0.0006], ["Si", 0.1693, 0.8378, 0.9999], ["Si", 0.0012, 0.0033, 0.0], ["Si", 0.167, 0.3372, 0.0002], ["Si", 0.3337, 0.6684, 0.0006], ["Si", 0.337, 0.1717, 0.0002], ["Si", 0.5002, 0.5034, 0.9993], ["Si", 0.6692, 0.8372, 0.0], ["Si", 0.5016, 0.0001, 0.9996], ["Si", 0.6665, 0.3384, 0.9994], ["Si", 0.8372, 0.6705, 0.9994], ["Si", 0.8351, 0.1694, 0.9995], ["C", 0.1671, 0.6698, 0.0136], ["C", 0.3359, 0.0034, 0.0133], ["C", 0.1684, 0.1696, 0.0133], ["C", 0.3337, 0.5025, 0.0138], ["C", 0.5015, 0.8347, 0.0139], ["C", 0.5009, 0.3368, 0.0139], ["C", 0.6691, 0.6699, 0.0128], ["C", 0.8351, 0.0029, 0.0137], ["C", 0.6673, 0.1695, 0.0125], ["C", 0.8339, 0.5026, 0.0137], ["C", 0.0026, 0.8374, 0.0135], ["C", 0.0002, 0.3359, 0.0139], ["Si", 0.1666, 0.6672, 0.055], ["Si", 0.3338, 0.0006, 0.0548], ["Si", 0.167, 0.1672, 0.0548], ["Si", 0.3335, 0.5004, 0.0549], ["Si", 0.5004, 0.8336, 0.055], ["Si", 0.5001, 0.3339, 0.0549], ["Si", 0.6671, 0.6671, 0.0545], ["Si", 0.8336, 0.0004, 0.0549], ["Si", 0.6667, 0.1673, 0.0544], ["Si", 0.8331, 0.5003, 0.0549], ["Si", 0.0004, 0.834, 0.0549], ["Si", 0.9999, 0.3337, 0.055], ["C", 0.1667, 0.5, 0.0686], ["C", 0.3333, 0.8333, 0.0686], ["C", 0.1667, 1.0, 0.0686], ["C", 0.3333, 0.3333, 0.0686], ["C", 0.5, 0.6667, 0.0686], ["C", 0.5, 0.1667, 0.0686], ["C", 0.6667, 0.5, 0.0686], ["C", 0.8333, 0.8333, 0.0686], ["C", 0.6667, 1.0, 0.0686], ["C", 0.8333, 0.3333, 0.0686], ["C", 0.0, 0.6667, 0.0686], ["C", 0.0, 0.1667, 0.0686], ["Si", 0.1667, 0.5, 0.1099], ["Si", 0.3333, 0.8333, 0.1099], ["Si", 0.1667, 1.0, 0.1099], ["Si", 0.3333, 0.3333, 0.1099], ["Si", 0.5, 0.6667, 0.1099], ["Si", 0.5, 0.1667, 0.1099], ["Si", 0.6667, 0.5, 0.1099], ["Si", 0.8333, 0.8333, 0.1099], ["Si", 0.6667, 1.0, 0.1099], ["Si", 0.8333, 0.3333, 0.1099], ["Si", 0.0, 0.6667, 0.1099], ["Si", 0.0, 0.1667, 0.1099], ["C", 0.1667, 0.6667, 0.1237], ["C", 0.3333, 0.0, 0.1237], ["C", 0.1667, 0.1667, 0.1237], ["C", 0.3333, 0.5, 0.1237], ["C", 0.5, 0.8333, 0.1237], ["C", 0.5, 0.3333, 0.1237], ["C", 0.6667, 0.6667, 0.1237], ["C", 0.8333, 0.0, 0.1237], ["C", 0.6667, 0.1667, 0.1237], ["C", 0.8333, 0.5, 0.1237], ["C", 0.0, 0.8333, 0.1237], ["C", 0.0, 0.3333, 0.1237], ["Si", 0.1667, 0.6667, 0.1649], ["Si", 0.3333, 0.0, 0.1649], ["Si", 0.1667, 0.1667, 0.1649], ["Si", 0.3333, 0.5, 0.1649], ["Si", 0.5, 0.8333, 0.1649], ["Si", 0.5, 0.3333, 0.1649], ["Si", 0.6667, 0.6667, 0.1649], ["Si", 0.8333, 0.0, 0.1649], ["Si", 0.6667, 0.1667, 0.1649], ["Si", 0.8333, 0.5, 0.1649], ["Si", 0.0, 0.8333, 0.1649], ["Si", 0.0, 0.3333, 0.1649], ["C", 1.0, 0.5, 0.1786], ["C", 0.1667, 0.8333, 0.1786], ["C", 0.0, 0.0, 0.1786], ["C", 0.1667, 0.3333, 0.1786], ["C", 0.3333, 0.6667, 0.1786], ["C", 0.3333, 0.1667, 0.1786], ["C", 0.5, 0.5, 0.1786], ["C", 0.6667, 0.8333, 0.1786], ["C", 0.5, 1.0, 0.1786], ["C", 0.6667, 0.3333, 0.1786], ["C", 0.8333, 0.6667, 0.1786], ["C", 0.8333, 0.1667, 0.1786], ["Si", 1.0, 0.5, 0.2199], ["Si", 0.1667, 0.8333, 0.2199], ["Si", 0.0, 0.0, 0.2199], ["Si", 0.1667, 0.3333, 0.2199], ["Si", 0.3333, 0.6667, 0.2199], ["Si", 0.3333, 0.1667, 0.2199], ["Si", 0.5, 0.5, 0.2199], ["Si", 0.6667, 0.8333, 0.2199], ["Si", 0.5, 1.0, 0.2199], ["Si", 0.6667, 0.3333, 0.2199], ["Si", 0.8333, 0.6667, 0.2199], ["Si", 0.8333, 0.1667, 0.2199], ["C", 0.1667, 0.6667, 0.2337], ["C", 0.3333, 0.0, 0.2337], ["C", 0.1667, 0.1667, 0.2337], ["C", 0.3333, 0.5, 0.2337], ["C", 0.5, 0.8333, 0.2337], ["C", 0.5, 0.3333, 0.2337], ["C", 0.6667, 0.6667, 0.2337], ["C", 0.8333, 0.0, 0.2337], ["C", 0.6667, 0.1667, 0.2337], ["C", 0.8333, 0.5, 0.2337], ["C", 0.0, 0.8333, 0.2337], ["C", 0.0, 0.3333, 0.2337], ["H", 0.1667, 0.6667, 0.257], ["H", 0.3333, 0.0, 0.257], ["H", 0.1667, 0.1667, 0.257], ["H", 0.3333, 0.5, 0.257], ["H", 0.5, 0.8333, 0.257], ["H", 0.5, 0.3333, 0.257], ["H", 0.6667, 0.6667, 0.257], ["H", 0.8333, 0.0, 0.257], ["H", 0.6667, 0.1667, 0.257], ["H", 0.8333, 0.5, 0.257], ["H", 0.0, 0.8333, 0.257], ["H", 0.0, 0.3333, 0.257], ["Sc", 0.9725, 0.6494, 0.7089], ["Sc", 0.3948, 0.0386, 0.7551], ["Mg", 0.8943, 0.3806, 0.7726], ["O", 0.3418, 0.1756, 0.9636], ["O", 0.4868, 0.1748, 0.9083], ["Sc", 0.1806, 0.5172, 0.6603], ["Sc", 0.2233, 0.2585, 0.8231], ["O", 0.845, 0.8514, 0.9141], ["Sc", 0.653, 0.4956, 0.6624], ["O", 0.3378, 0.8313, 0.9129], ["O", 0.1553, 0.148, 0.6852], ["O", 0.4794, 0.2694, 0.7456], ["O", 0.164, 0.352, 0.8553], ["O", 0.1461, 0.6411, 0.6909], ["Sc", 0.2008, 0.6912, 0.7631], ["O", 0.8561, 0.6763, 0.9639], ["O", 0.7963, 0.4613, 0.6927], ["O", 0.6774, 0.8427, 0.6341], ["O", 0.3994, 0.3935, 0.8002], ["O", 0.7582, 0.6789, 0.8558], ["O", 0.4921, 0.9841, 0.9637], ["Sc", 0.3055, 0.9791, 0.8298], ["O", 0.2946, 0.5907, 0.7474], ["O", 0.3038, 0.1546, 0.8452], ["O", 0.8352, 0.1644, 0.6352], ["O", 0.9953, 0.8325, 0.6849], ["O", 0.3308, 0.1642, 0.6342], ["O", 0.4945, 0.4996, 0.9642], ["O", 0.7791, 0.2263, 0.8544], ["Sc", 0.5388, 0.328, 0.7874], ["O", 0.0119, 0.676, 0.9155], ["Sc", 0.8446, 0.3381, 0.6619], ["Sc", 0.495, 0.6407, 0.7077], ["O", 0.8328, 0.9994, 0.6861], ["Sc", 0.4638, 0.839, 0.8773], ["O", 0.9126, 0.2515, 0.7434], ["Sc", 0.355, 0.01, 0.936], ["Sc", 0.1095, 0.4116, 0.7244], ["O", 0.4882, 0.9968, 0.8495], ["Sc", 0.2885, 0.4923, 0.8873], ["O", 0.6719, 0.5035, 0.9126], ["Sc", 0.9856, 0.3666, 0.842], ["O", 0.8294, 0.3353, 0.9152], ["O", 0.1662, 0.3305, 0.635], ["Mg", 0.997, 0.9691, 0.7156], ["O", 0.4986, 0.6834, 0.9008], ["Mg", 0.7575, 0.0671, 0.7245], ["O", 0.0849, 0.0893, 0.7983], ["O", 0.7307, 0.3525, 0.7967], ["O", 0.2982, 0.8452, 0.7355], ["Mg", 0.3176, 0.1649, 0.8864], ["O", 0.3308, 0.6733, 0.9648], ["O", 0.3291, 0.6634, 0.6345], ["Mg", 0.3697, 0.4778, 0.765], ["Mg", 0.4922, 0.155, 0.6564], ["Mg", 0.002, 0.1652, 0.6616], ["O", 0.4596, 0.1185, 0.7973], ["Sc", 0.8307, 0.5048, 0.9358], ["O", 0.6679, 0.3334, 0.6349], ["Sc", 0.9984, 0.3406, 0.9359], ["O", 0.6643, 0.3549, 0.9638], ["O", 0.9785, 0.5471, 0.849], ["O", 0.6684, 0.1659, 0.6817], ["O", 0.4895, 0.3163, 0.6855], ["O", 0.214, 0.863, 0.7902], ["Mg", 0.1697, 0.6678, 0.9411], ["Sc", 0.6215, 0.2713, 0.7135], ["Sc", 0.496, 0.8067, 0.939], ["O", 0.6688, 0.6597, 0.6863], ["O", 0.5106, 0.0036, 0.6341], ["Sc", 0.655, 0.1429, 0.818], ["O", 0.1959, 0.0404, 0.7414], ["Sc", 0.6534, 0.9817, 0.6616], ["O", 0.0134, 0.5442, 0.7459], ["O", 0.5899, 0.0988, 0.7375], ["O", 0.0007, 0.1751, 0.9165], ["Sc", 0.505, 0.3651, 0.9363], ["O", 0.8438, 0.1692, 0.9639], ["O", 0.5667, 0.6059, 0.7476], ["O", 0.9973, 0.9968, 0.635], ["O", 0.001, 0.5037, 0.9643], ["O", 0.5216, 0.8343, 0.6937], ["O", 0.4948, 0.4805, 0.6346], ["Sc", 0.3327, 0.834, 0.6939], ["O", 0.0017, 0.0046, 0.9636], ["Sc", 0.1681, 0.1842, 0.9375], ["O", 0.881, 0.7607, 0.7959], ["Sc", 0.0699, 0.9185, 0.7755], ["O", 0.2969, 0.6642, 0.8623], ["Sc", 0.7675, 0.7516, 0.76], ["O", 0.9414, 0.7692, 0.74], ["O", 0.6436, 0.984, 0.9085], ["Sc", 0.691, 0.6797, 0.8939], ["Sc", 0.2974, 0.2276, 0.7189], ["O", 0.1486, 0.5144, 0.911], ["O", 0.1573, 0.3324, 0.9646], ["O", 0.8129, 0.6572, 0.6349], ["O", 0.1266, 0.8347, 0.8529], ["Mg", 0.3279, 0.3311, 0.6586], ["Sc", 0.9416, 0.1414, 0.7784], ["O", 0.6696, 0.8497, 0.964], ["Sc", 0.8245, 0.8225, 0.6617], ["O", 0.0002, 0.4883, 0.6343], ["Sc", 0.9202, 0.6994, 0.835], ["O", 0.021, 0.3439, 0.8006], ["O", 0.858, 0.9641, 0.7479], ["Sc", 0.1248, 0.6766, 0.8782], ["O", 0.7557, 0.0664, 0.7977], ["O", 0.3162, 0.4774, 0.6891], ["O", 0.2085, 0.3129, 0.7431], ["O", 0.0086, 0.3375, 0.6835], ["O", 0.3412, 0.0159, 0.6844], ["O", 0.1682, 0.8371, 0.6338], ["Sc", 0.1679, 0.9814, 0.6604], ["O", 0.3289, 0.331, 0.9092], ["Sc", 0.674, 0.1804, 0.8927], ["Sc", 0.0041, 0.8426, 0.9349], ["Sc", 0.8225, 0.008, 0.9335], ["O", 0.1749, 0.8421, 0.9635], ["O", 0.1847, 0.0201, 0.9163]]}, "structure_after_r2scan": {"lattice_angstrom": [[9.228, 5.328, 0.0], [-9.228, 5.328, 0.0], [0.0, 0.0, 45.8]], "sites_fractional": [["Si", 0.0008, 0.4993, 0.5983], ["Si", 0.1669, 0.8315, 0.5988], ["Si", 0.9991, 0.998, 0.5983], ["Si", 0.1663, 0.3326, 0.5986], ["Si", 0.3331, 0.6664, 0.5991], ["Si", 0.3327, 0.1647, 0.5979], ["Si", 0.4979, 0.4967, 0.5987], ["Si", 0.6665, 0.8324, 0.598], ["Si", 0.4997, 0.998, 0.5983], ["Si", 0.6668, 0.3324, 0.5981], ["Si", 0.8308, 0.6643, 0.5986], ["Si", 0.8338, 0.1654, 0.5985], ["C", 0.1664, 0.6655, 0.5848], ["C", 0.3337, 0.999, 0.5847], ["C", 0.1659, 0.1655, 0.5851], ["C", 0.3328, 0.4988, 0.5851], ["C", 0.4999, 0.8321, 0.5849], ["C", 0.4999, 0.3315, 0.5846], ["C", 0.6646, 0.6646, 0.585], ["C", 0.8337, 0.9995, 0.5847], ["C", 0.6674, 0.166, 0.585], ["C", 0.8334, 0.4992, 0.5851], ["C", 0.9984, 0.8311, 0.5852], ["C", 0.9998, 0.3319, 0.5849], ["Si", 0.1665, 0.6664, 0.5437], ["Si", 0.3335, 0.9998, 0.5435], ["Si", 0.1664, 0.1664, 0.5436], ["Si", 0.3332, 0.4998, 0.5437], ["Si", 0.4997, 0.8329, 0.5436], ["Si", 0.5, 0.3329, 0.5434], ["Si", 0.666, 0.6662, 0.5436], ["Si", 0.8335, 0.0001, 0.5434], ["Si", 0.6668, 0.1666, 0.5435], ["Si", 0.8334, 0.5, 0.5436], ["Si", 0.9995, 0.8327, 0.5437], ["Si", 0.0, 0.3329, 0.5435], ["C", 0.1667, 0.5, 0.5297], ["C", 0.3333, 0.8333, 0.5297], ["C", 0.1667, 1.0, 0.5297], ["C", 0.3333, 0.3333, 0.5297], ["C", 0.5, 0.6667, 0.5297], ["C", 0.5, 0.1667, 0.5297], ["C", 0.6667, 0.5, 0.5297], ["C", 0.8333, 0.8333, 0.5297], ["C", 0.6667, 1.0, 0.5297], ["C", 0.8333, 0.3333, 0.5297], ["C", 0.0, 0.6667, 0.5297], ["C", 0.0, 0.1667, 0.5297], ["Si", 0.1667, 0.5, 0.4884], ["Si", 0.3333, 0.8333, 0.4884], ["Si", 0.1667, 1.0, 0.4884], ["Si", 0.3333, 0.3333, 0.4884], ["Si", 0.5, 0.6667, 0.4884], ["Si", 0.5, 0.1667, 0.4884], ["Si", 0.6667, 0.5, 0.4884], ["Si", 0.8333, 0.8333, 0.4884], ["Si", 0.6667, 1.0, 0.4884], ["Si", 0.8333, 0.3333, 0.4884], ["Si", 0.0, 0.6667, 0.4884], ["Si", 0.0, 0.1667, 0.4884], ["C", 0.1667, 0.6667, 0.4746], ["C", 0.3333, 0.0, 0.4746], ["C", 0.1667, 0.1667, 0.4746], ["C", 0.3333, 0.5, 0.4746], ["C", 0.5, 0.8333, 0.4746], ["C", 0.5, 0.3333, 0.4746], ["C", 0.6667, 0.6667, 0.4746], ["C", 0.8333, 0.0, 0.4746], ["C", 0.6667, 0.1667, 0.4746], ["C", 0.8333, 0.5, 0.4746], ["C", 0.0, 0.8333, 0.4746], ["C", 0.0, 0.3333, 0.4746], ["Si", 0.1667, 0.6667, 0.4334], ["Si", 0.3333, 0.0, 0.4334], ["Si", 0.1667, 0.1667, 0.4334], ["Si", 0.3333, 0.5, 0.4334], ["Si", 0.5, 0.8333, 0.4334], ["Si", 0.5, 0.3333, 0.4334], ["Si", 0.6667, 0.6667, 0.4334], ["Si", 0.8333, 0.0, 0.4334], ["Si", 0.6667, 0.1667, 0.4334], ["Si", 0.8333, 0.5, 0.4334], ["Si", 0.0, 0.8333, 0.4334], ["Si", 0.0, 0.3333, 0.4334], ["C", 1.0, 0.5, 0.4198], ["C", 0.1667, 0.8333, 0.4198], ["C", 0.0, 0.0, 0.4198], ["C", 0.1667, 0.3333, 0.4198], ["C", 0.3333, 0.6667, 0.4198], ["C", 0.3333, 0.1667, 0.4198], ["C", 0.5, 0.5, 0.4198], ["C", 0.6667, 0.8333, 0.4198], ["C", 0.5, 1.0, 0.4198], ["C", 0.6667, 0.3333, 0.4198], ["C", 0.8333, 0.6667, 0.4198], ["C", 0.8333, 0.1667, 0.4198], ["Si", 1.0, 0.5, 0.3784], ["Si", 0.1667, 0.8333, 0.3784], ["Si", 0.0, 0.0, 0.3784], ["Si", 0.1667, 0.3333, 0.3784], ["Si", 0.3333, 0.6667, 0.3784], ["Si", 0.3333, 0.1667, 0.3784], ["Si", 0.5, 0.5, 0.3784], ["Si", 0.6667, 0.8333, 0.3784], ["Si", 0.5, 1.0, 0.3784], ["Si", 0.6667, 0.3333, 0.3784], ["Si", 0.8333, 0.6667, 0.3784], ["Si", 0.8333, 0.1667, 0.3784], ["C", 0.1667, 0.6667, 0.3647], ["C", 0.3333, 0.0, 0.3647], ["C", 0.1667, 0.1667, 0.3647], ["C", 0.3333, 0.5, 0.3647], ["C", 0.5, 0.8333, 0.3647], ["C", 0.5, 0.3333, 0.3647], ["C", 0.6667, 0.6667, 0.3647], ["C", 0.8333, 0.0, 0.3647], ["C", 0.6667, 0.1667, 0.3647], ["C", 0.8333, 0.5, 0.3647], ["C", 0.0, 0.8333, 0.3647], ["C", 0.0, 0.3333, 0.3647], ["H", 0.1667, 0.6667, 0.3413], ["H", 0.3333, 0.0, 0.3413], ["H", 0.1667, 0.1667, 0.3413], ["H", 0.3333, 0.5, 0.3413], ["H", 0.5, 0.8333, 0.3413], ["H", 0.5, 0.3333, 0.3413], ["H", 0.6667, 0.6667, 0.3413], ["H", 0.8333, 0.0, 0.3413], ["H", 0.6667, 0.1667, 0.3413], ["H", 0.8333, 0.5, 0.3413], ["H", 0.0, 0.8333, 0.3413], ["H", 0.0, 0.3333, 0.3413], ["Si", 0.9985, 0.4999, 0.0007], ["Si", 0.1676, 0.8354, 0.9999], ["Si", 0.9995, 0.0009, 0.0001], ["Si", 0.1658, 0.3351, 0.0002], ["Si", 0.3319, 0.6659, 0.0006], ["Si", 0.3355, 0.1694, 0.0002], ["Si", 0.4987, 0.5013, 0.9994], ["Si", 0.6674, 0.8347, 0.0001], ["Si", 0.4999, 0.9979, 0.9995], ["Si", 0.6651, 0.3359, 0.9995], ["Si", 0.8356, 0.6681, 0.9995], ["Si", 0.8335, 0.167, 0.9995], ["C", 0.1657, 0.6678, 0.0136], ["C", 0.3345, 0.0015, 0.0132], ["C", 0.1671, 0.1676, 0.0132], ["C", 0.3324, 0.5005, 0.0138], ["C", 0.5, 0.8327, 0.0139], ["C", 0.4996, 0.3349, 0.0139], ["C", 0.6679, 0.6679, 0.0128], ["C", 0.8337, 0.0009, 0.0136], ["C", 0.6659, 0.1674, 0.0124], ["C", 0.8327, 0.5005, 0.0137], ["C", 0.0012, 0.8353, 0.0135], ["C", 0.9991, 0.3339, 0.0138], ["Si", 0.1663, 0.6668, 0.0549], ["Si", 0.3336, 0.0003, 0.0548], ["Si", 0.1668, 0.1668, 0.0548], ["Si", 0.3331, 0.5, 0.0549], ["Si", 0.5001, 0.8331, 0.055], ["Si", 0.4999, 0.3335, 0.0549], ["Si", 0.6669, 0.6667, 0.0545], ["Si", 0.8334, 0.0, 0.0549], ["Si", 0.6664, 0.1668, 0.0544], ["Si", 0.8329, 0.4999, 0.0549], ["Si", 0.0001, 0.8336, 0.0548], ["Si", 0.9996, 0.3333, 0.055], ["C", 0.1667, 0.5, 0.0686], ["C", 0.3333, 0.8333, 0.0686], ["C", 0.1667, 1.0, 0.0686], ["C", 0.3333, 0.3333, 0.0686], ["C", 0.5, 0.6667, 0.0686], ["C", 0.5, 0.1667, 0.0686], ["C", 0.6667, 0.5, 0.0686], ["C", 0.8333, 0.8333, 0.0686], ["C", 0.6667, 1.0, 0.0686], ["C", 0.8333, 0.3333, 0.0686], ["C", 0.0, 0.6667, 0.0686], ["C", 0.0, 0.1667, 0.0686], ["Si", 0.1667, 0.5, 0.1099], ["Si", 0.3333, 0.8333, 0.1099], ["Si", 0.1667, 1.0, 0.1099], ["Si", 0.3333, 0.3333, 0.1099], ["Si", 0.5, 0.6667, 0.1099], ["Si", 0.5, 0.1667, 0.1099], ["Si", 0.6667, 0.5, 0.1099], ["Si", 0.8333, 0.8333, 0.1099], ["Si", 0.6667, 1.0, 0.1099], ["Si", 0.8333, 0.3333, 0.1099], ["Si", 0.0, 0.6667, 0.1099], ["Si", 0.0, 0.1667, 0.1099], ["C", 0.1667, 0.6667, 0.1237], ["C", 0.3333, 0.0, 0.1237], ["C", 0.1667, 0.1667, 0.1237], ["C", 0.3333, 0.5, 0.1237], ["C", 0.5, 0.8333, 0.1237], ["C", 0.5, 0.3333, 0.1237], ["C", 0.6667, 0.6667, 0.1237], ["C", 0.8333, 0.0, 0.1237], ["C", 0.6667, 0.1667, 0.1237], ["C", 0.8333, 0.5, 0.1237], ["C", 0.0, 0.8333, 0.1237], ["C", 0.0, 0.3333, 0.1237], ["Si", 0.1667, 0.6667, 0.1649], ["Si", 0.3333, 0.0, 0.1649], ["Si", 0.1667, 0.1667, 0.1649], ["Si", 0.3333, 0.5, 0.1649], ["Si", 0.5, 0.8333, 0.1649], ["Si", 0.5, 0.3333, 0.1649], ["Si", 0.6667, 0.6667, 0.1649], ["Si", 0.8333, 0.0, 0.1649], ["Si", 0.6667, 0.1667, 0.1649], ["Si", 0.8333, 0.5, 0.1649], ["Si", 0.0, 0.8333, 0.1649], ["Si", 0.0, 0.3333, 0.1649], ["C", 1.0, 0.5, 0.1786], ["C", 0.1667, 0.8333, 0.1786], ["C", 0.0, 0.0, 0.1786], ["C", 0.1667, 0.3333, 0.1786], ["C", 0.3333, 0.6667, 0.1786], ["C", 0.3333, 0.1667, 0.1786], ["C", 0.5, 0.5, 0.1786], ["C", 0.6667, 0.8333, 0.1786], ["C", 0.5, 1.0, 0.1786], ["C", 0.6667, 0.3333, 0.1786], ["C", 0.8333, 0.6667, 0.1786], ["C", 0.8333, 0.1667, 0.1786], ["Si", 1.0, 0.5, 0.2199], ["Si", 0.1667, 0.8333, 0.2199], ["Si", 0.0, 0.0, 0.2199], ["Si", 0.1667, 0.3333, 0.2199], ["Si", 0.3333, 0.6667, 0.2199], ["Si", 0.3333, 0.1667, 0.2199], ["Si", 0.5, 0.5, 0.2199], ["Si", 0.6667, 0.8333, 0.2199], ["Si", 0.5, 1.0, 0.2199], ["Si", 0.6667, 0.3333, 0.2199], ["Si", 0.8333, 0.6667, 0.2199], ["Si", 0.8333, 0.1667, 0.2199], ["C", 0.1667, 0.6667, 0.2337], ["C", 0.3333, 0.0, 0.2337], ["C", 0.1667, 0.1667, 0.2337], ["C", 0.3333, 0.5, 0.2337], ["C", 0.5, 0.8333, 0.2337], ["C", 0.5, 0.3333, 0.2337], ["C", 0.6667, 0.6667, 0.2337], ["C", 0.8333, 0.0, 0.2337], ["C", 0.6667, 0.1667, 0.2337], ["C", 0.8333, 0.5, 0.2337], ["C", 0.0, 0.8333, 0.2337], ["C", 0.0, 0.3333, 0.2337], ["H", 0.1667, 0.6667, 0.257], ["H", 0.3333, 0.0, 0.257], ["H", 0.1667, 0.1667, 0.257], ["H", 0.3333, 0.5, 0.257], ["H", 0.5, 0.8333, 0.257], ["H", 0.5, 0.3333, 0.257], ["H", 0.6667, 0.6667, 0.257], ["H", 0.8333, 0.0, 0.257], ["H", 0.6667, 0.1667, 0.257], ["H", 0.8333, 0.5, 0.257], ["H", 0.0, 0.8333, 0.257], ["H", 0.0, 0.3333, 0.257], ["Sc", 0.9682, 0.6476, 0.7086], ["Sc", 0.395, 0.0328, 0.7547], ["Mg", 0.8882, 0.3776, 0.7734], ["O", 0.3392, 0.1718, 0.9635], ["O", 0.4832, 0.1696, 0.9085], ["Sc", 0.1803, 0.5191, 0.6604], ["Sc", 0.217, 0.2537, 0.8232], ["O", 0.8408, 0.8459, 0.9143], ["Sc", 0.6534, 0.4948, 0.6615], ["O", 0.3341, 0.8268, 0.913], ["O", 0.1571, 0.1507, 0.6844], ["O", 0.479, 0.265, 0.7458], ["O", 0.1619, 0.3494, 0.8553], ["O", 0.145, 0.6434, 0.6912], ["Sc", 0.1875, 0.6866, 0.7639], ["O", 0.8538, 0.6725, 0.964], ["O", 0.7954, 0.4603, 0.6921], ["O", 0.6781, 0.8432, 0.634], ["O", 0.3923, 0.3853, 0.7996], ["O", 0.7549, 0.6716, 0.8562], ["O", 0.4898, 0.9808, 0.9636], ["Sc", 0.2988, 0.9726, 0.8301], ["O", 0.2674, 0.5698, 0.7526], ["O", 0.2993, 0.1503, 0.845], ["O", 0.8345, 0.164, 0.6351], ["O", 0.9966, 0.8336, 0.6847], ["O", 0.3311, 0.1648, 0.6342], ["O", 0.4924, 0.4973, 0.9642], ["O", 0.772, 0.2178, 0.855], ["Sc", 0.5301, 0.3169, 0.7882], ["O", 0.009, 0.6718, 0.9156], ["Sc", 0.8446, 0.3374, 0.6616], ["Sc", 0.5009, 0.6439, 0.7055], ["O", 0.8335, 0.999, 0.686], ["Sc", 0.461, 0.8343, 0.8777], ["O", 0.9106, 0.2474, 0.7448], ["Sc", 0.3509, 0.0052, 0.9364], ["Sc", 0.1049, 0.4047, 0.7256], ["O", 0.4799, 0.9899, 0.8498], ["Sc", 0.2865, 0.489, 0.8878], ["O", 0.6689, 0.4988, 0.9129], ["Sc", 0.9789, 0.3592, 0.8438], ["O", 0.8284, 0.3323, 0.9151], ["O", 0.1652, 0.3316, 0.635], ["Mg", 0.9897, 0.9639, 0.7156], ["O", 0.4953, 0.6786, 0.9009], ["Mg", 0.7574, 0.0667, 0.7242], ["O", 0.077, 0.0869, 0.798], ["O", 0.7222, 0.3434, 0.7971], ["O", 0.304, 0.8378, 0.7363], ["Mg", 0.3148, 0.1608, 0.8864], ["O", 0.3279, 0.6693, 0.9647], ["O", 0.3281, 0.6635, 0.6345], ["Mg", 0.367, 0.4712, 0.7641], ["Mg", 0.4919, 0.156, 0.6567], ["Mg", 0.0025, 0.1666, 0.6615], ["O", 0.453, 0.108, 0.7973], ["Sc", 0.8279, 0.5006, 0.9362], ["O", 0.668, 0.3331, 0.6347], ["Sc", 0.996, 0.3364, 0.9365], ["O", 0.6619, 0.3504, 0.9638], ["O", 0.9753, 0.5425, 0.849], ["O", 0.6682, 0.1657, 0.6817], ["O", 0.4905, 0.3173, 0.6855], ["O", 0.2033, 0.8567, 0.7908], ["Mg", 0.1669, 0.664, 0.9413], ["Sc", 0.623, 0.2722, 0.7134], ["Sc", 0.4933, 0.8025, 0.9394], ["O", 0.6735, 0.6605, 0.6856], ["O", 0.5095, 0.0043, 0.6342], ["Sc", 0.6472, 0.1338, 0.8188], ["O", 0.1935, 0.0319, 0.7412], ["Sc", 0.6526, 0.9817, 0.6611], ["O", 0.9996, 0.542, 0.7459], ["O", 0.591, 0.0983, 0.737], ["O", 0.9979, 0.171, 0.9165], ["Sc", 0.5022, 0.3614, 0.9369], ["O", 0.8415, 0.1657, 0.9639], ["O", 0.5601, 0.6113, 0.7466], ["O", 0.998, 0.9972, 0.6348], ["O", 0.9989, 0.5, 0.9643], ["O", 0.5195, 0.8348, 0.6926], ["O", 0.4948, 0.481, 0.6345], ["Sc", 0.3312, 0.8352, 0.6938], ["O", 0.9994, 0.001, 0.9635], ["Sc", 0.1658, 0.1804, 0.9376], ["O", 0.8762, 0.7575, 0.7961], ["Sc", 0.0635, 0.9164, 0.7754], ["O", 0.2943, 0.6606, 0.8625], ["Sc", 0.7609, 0.7499, 0.7605], ["O", 0.9325, 0.7669, 0.7397], ["O", 0.641, 0.9793, 0.9088], ["Sc", 0.6872, 0.6742, 0.8943], ["Sc", 0.2979, 0.2169, 0.7181], ["O", 0.1444, 0.5096, 0.9108], ["O", 0.1561, 0.3294, 0.9644], ["O", 0.8139, 0.6576, 0.6346], ["O", 0.1214, 0.8289, 0.8531], ["Mg", 0.3271, 0.3331, 0.6587], ["Sc", 0.9233, 0.1292, 0.7804], ["O", 0.6669, 0.8457, 0.964], ["Sc", 0.827, 0.8237, 0.661], ["O", 0.999, 0.4882, 0.6342], ["Sc", 0.9166, 0.6939, 0.835], ["O", 0.9995, 0.3276, 0.8024], ["O", 0.853, 0.9615, 0.7483], ["Sc", 0.1215, 0.6723, 0.8785], ["O", 0.7331, 0.0426, 0.7981], ["O", 0.3189, 0.4856, 0.6882], ["O", 0.2135, 0.31, 0.7406], ["O", 0.0077, 0.3379, 0.6839], ["O", 0.3409, 0.0204, 0.6858], ["O", 0.1702, 0.8393, 0.6339], ["Sc", 0.1687, 0.9837, 0.6601], ["O", 0.3263, 0.3273, 0.9092], ["Sc", 0.6705, 0.1756, 0.8938], ["Sc", 0.0006, 0.8378, 0.9352], ["Sc", 0.8205, 0.0034, 0.9341], ["O", 0.1722, 0.8388, 0.9635], ["O", 0.1812, 0.0155, 0.9163]]}, "definitions": "The barrier for holes is the channel's valence edge less the insulator's, and that for electrons is the insulator's conduction edge less the channel's. By our own rule, the glass's valence edge passes over one filled level for every 20 anions, which in oxides usually puts it 0.2 to 0.7 eV under the highest, and with nitrogen can put it further. Its conduction edge passes over up to as many empty levels that are spread over fewer than ten atoms.", "run_times": ["r²SCAN and HSE06 on the channel's crystal (8 atoms): 8 s on 16 vCPUs (Intel Xeon).", "melt, quench and vibrations of the glass with PET-MAD, 6 runs (108 atoms): 2,223 to 2,341 s each on 4 vCPUs (AMD EPYC).", "r²SCAN relaxation of the glass in the DFT code, 6 runs (108 atoms): 92 to 402 s each on 16 vCPUs (AMD EPYC, Intel Xeon).", "levels of the glass in the DFT code, once with HSE06 and twice with dielectric-dependent PBE0, 6 runs (108 atoms): 255 to 355 s each on 16 vCPUs (AMD EPYC).", "melt and quench of the insulator on the channel with PET-MAD, 10 runs (288 atoms): 743 to 9,118 s each on 16 vCPUs (AMD EPYC, Intel Xeon).", "r²SCAN relaxation of the stack in the DFT code, 10 runs (384 atoms): 229 to 581 s each on 16 vCPUs (AMD EPYC, Intel Xeon)."]}